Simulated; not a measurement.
{"formula": "SrCr2O4", "space_group": "Pmmn", "property": "refractive index and optical absorption", "method": {"name": "r²SCAN+U by independent particles, moved to HSE06's gap, without excitons, local fields, phonons or spin–orbit coupling", "program": "dft", "known_error": "We have no test on magnets, and in our tests on 54 other crystals with direct gaps over 1.2 eV, it missed the refractive index measured below the gap by 3% on average."}, "notes": ["In a magnet one shift for all transitions is crude, and those within an ion's own shell, which colour many such crystals, are missing. Its magnetic order, with its orbitals, has less symmetry than the given structure, and so adds to any difference between polarisations. Domains, or warmth, would average that part out.", "The onsets share the error of HSE06's gap. In our tests on 44 magnetic insulators of 3d metals, HSE06 missed the measured gap, mostly an edge of absorption, by 0.7 eV on average, and was usually too wide.", "Coordinates of k are in the reciprocal axes of the conventional cell.", "The remaining notes are on the crystal's structure and ground state.", "In our tests on oxides, the gap in r²SCAN with a U missed measured ones by 0.5 eV on average, and was about as often too wide as too narrow.", "r²SCAN+U can choose the wrong magnetic order, or give one to a crystal that really has none."], "caution": "The crystal's structure or ground state is in some doubt; see the notes after the results.", "structure": {"origin_choice": 2, "cell": {"a": 5.88, "b": 11.648, "c": 5.133}, "sites": [["Sr", "2a", 0.25, 0.25, 0.1387], ["Sr", "2b", 0.25, 0.75, 0.4557], ["Cr", "4c", 0, 0, 0], ["Cr", "4e", 0.25, 0.0068, 0.5036], ["O", "4e", 0.25, 0.0915, 0.8346], ["O", "4e", 0.25, 0.5849, 0.1731], ["O", "8g", 0.003, 0.594, 0.6662]], "relaxed_in": "r²SCAN+U (U = 1 eV on Cr)", "starting_structure": "a measured one from the Crystallography Open Database"}, "values": {"refractive_index_at_long_wavelengths": 1.98, "electronic_permittivity": 3.9, "refractive_index_at_589_nm": 2.02, "refractive_index_at_589_nm_by_polarisation": {"along a": 2.04, "along b": 1.97, "along c": 2.05}, "birefringence_at_long_wavelengths": 0.07, "birefringence_at_589_nm": 0.08, "abbe_number": 34, "onset_of_direct_absorption_at_1_per_μm_eV": 4.98, "onset_above_band_gap_eV": 0.42, "onset_of_direct_absorption_at_10_per_μm_eV": 5.21, "direct_absorption_at_589_nm_per_μm": 0, "efficiency_of_an_ideal_solar_cell_0.5_μm_thick_by_direct_absorption_percent": 0.0}, "ground_state": {"method": "r²SCAN+U", "program": "dft", "energy_above_hull_meV_per_atom": 0, "magnetic_order": "antiferromagnetic"}, "notes_on_the_results": {"notes": ["Every transition is moved up by 1.48 eV, which makes the least direct gap 4.73 eV, as in HSE06. The band gap in HSE06 is 4.56 eV, and without phonons nothing is absorbed between the two.", "The transition across r²SCAN+U's least direct gap, at a point near k = (0.5, 0, 0.18), is forbidden or nearly so: its Kane energy 2|p|²/m is under 0.01 eV. The first transition at that point whose mean Kane energy is 1 eV or more lies 1.92 eV higher.", "Some polarisation reaches 1 per μm at 4.84 eV, and at 5.01 eV all of them do, a spread of 0.16 eV. By axis, it is first reached at 4.95 eV along a, 4.84 eV along b and 5.01 eV along c. In between, the strongest absorption falls back to 0.93 per μm, at 4.94 eV.", "Up to 12 eV, the mean ε₂, smoothed, has peaks of 1.9 at 5.6 eV and 6.1 at 7.9 eV.", "The remaining notes are on the crystal's structure and ground state.", "In its magnetic order, a distortion shifts atoms by up to 0.04 Å, which is averaged out in the structure that is given."]}, "run_times": {"this_property": ["HSE06 single point with band energies (28 atoms, 18 k-points, bands at 5 k-points, spin-polarised): 2.0 min on 16 vCPUs (Intel Xeon).", "r²SCAN+U single point with independent-particle optics, 2 runs (28 atoms, 120 k-points, spin-polarised): 2.3 min (1 k-point for the optics, 103 empty bands) and 45 min (139 empty bands) on 16 vCPUs (AMD EPYC).", "Together these used 13 vCPU-hours."]}}